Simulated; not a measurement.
{"formula": "Zr3Rh4Zn", "space_group": "R-3m", "property": "electric field gradients and quadrupole couplings", "method": {"name": "r²SCAN", "program": "dft", "known_error": "In our tests on 74 crystals, 83 quadrupole couplings of various elements lay typically 10% from the measured ones, and within 25% four times in five, though small ones can be far off."}, "notes": ["The gradients are for atoms at rest. Vzz is the tensor's principal value of largest size. A coupling is the size of eQVzz/h, for the isotope's tabulated quadrupole moment Q (Stone, IAEA, INDC(NDS)-0833, 2021). A site's number counts its element's sites in the structure's order."], "caution": "Some of these results are doubtful; see the notes after them.", "values": {"sites": {"Zr1": {"Vzz_1e21_V_per_m2": -0.39, "asymmetry": 0.0, "isotope": "91Zr", "quadrupole_coupling_size_MHz": 1.67, "highest_NQR_line_MHz": 0.501}, "Zr2": {"Vzz_1e21_V_per_m2": 1.32, "asymmetry": 0.0, "isotope": "91Zr", "quadrupole_coupling_size_MHz": 5.63, "highest_NQR_line_MHz": 1.69}, "Rh1": {"Vzz_1e21_V_per_m2": 5.6, "asymmetry": 0.0}, "Rh2": {"Vzz_1e21_V_per_m2": -2.77, "asymmetry": 0.0}, "Zn": {"Vzz_1e21_V_per_m2": 0.16, "asymmetry": 0.0, "Vzz_axis": "along c (towards a neighbouring Rh)", "isotope": "67Zn", "quadrupole_coupling_size_MHz": 0.469, "highest_NQR_line_MHz": 0.141}}}, "structure": {"cell": {"a": 4.549, "c": 22.347}, "sites": [["Zr", "3a", 0, 0, 0], ["Zr", "6c", 0, 0, 0.2423], ["Rh", "6c", 0, 0, 0.1207], ["Rh", "6c", 0, 0, 0.3727], ["Zn", "3b", 0, 0, 0.5]], "relaxed_in": "r²SCAN", "starting_structure": "a calculated one from the Alexandria database"}, "ground_state": {"method": "r²SCAN", "program": "dft", "energy_above_hull_meV_per_atom": 55, "magnetic_order": "none"}, "notes_on_the_results": {"notes": ["At Zn, a coarser mesh of k-points changes the gradient by 6%.", "At Zr1, Zr2, Rh1 and Rh2, a coarser mesh of k-points may change the gradient by up to a quarter, or by 0.04 × 10²¹ V/m² where it is small."]}, "run_times": {"this_property": ["r²SCAN single point with electric field gradients (8 atoms, 2,916 k-points): 18 s on 16 vCPUs (AMD EPYC).", "r²SCAN single point with electric field gradients (8 atoms, 1,372 k-points): 29 s on 4 vCPUs (AMD EPYC).", "Together these used 6.7 vCPU-minutes."]}}